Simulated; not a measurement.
{"formula": "Mg6Ni2Ag", "space_group": "Immm", "property": "optical response and colour of a metal", "method": {"name": "r²SCAN", "program": "dft", "known_error": "In our tests on 21 metals, its reflectance near 633 nm missed the measured one by 4 percentage points in the median, but by 19 to 28 in copper, TiN and AuAl₂, and in an earlier test by 38 in VN."}, "notes": ["The spectrum is that of independent particles, without local fields or spin–orbit coupling. The free electrons' damping isn't calculated, but taken as 0.1 eV. The transitions between bands are smeared by 0.1 eV, and their lifetimes, which would smooth peaks and dips, are left out.", "A reflectance is a flat surface's at normal incidence, and the colour is that of its mirror reflection in daylight. They and ε are means over polarisations. The film is free-standing and has that mean ε, and the sunlight is AM1.5G. The sphere is far smaller than the wavelength, and a value for a range is a mean over photon energy. The dip is the lowest clear local minimum from 390 to 750 nm, and its place is only rough.", "The lowest plasmon is taken as the first energy at which ε₁ rises through zero with an ε₂ under 2, or under 5 if that zero is sharp. The strongest peak of energy loss can lie far higher. Over 8 eV ε₁ often grazes zero, so the plasmon can be many eV wide, and another zero could have counted. Its energy hasn't been tested against measurement."], "structure": {"cell": {"a": 8.236, "b": 8.534, "c": 9.189}, "sites": [["Mg", "8l", 0, 0.2029, 0.171], ["Mg", "8m", 0.2951, 0, 0.2459], ["Mg", "8n", 0.3147, 0.2812, 0], ["Ni", "4e", 0.1487, 0, 0], ["Ni", "4i", 0, 0, 0.3759], ["Ag", "2b", 0, 0.5, 0.5], ["Ag", "2d", 0.5, 0, 0.5]], "relaxed_in": "r²SCAN", "starting_structure": "a calculated one from the Alexandria database"}, "values": {"unscreened_plasma_energy_of_free_electrons_eV": 4.61, "least_unscreened_plasma_energy_over_polarisations_eV": 4.24, "polarisation_of_plasmon_and_onset": "along b", "lowest_plasmon_eV": 11.09, "interband_onset_eV": null, "reflectance_percent": {"450 nm": 70, "550 nm": 68, "633 nm": 70, "650 nm": 70}, "permittivity_at_633_nm": {"ε1": -14, "ε2": 20}, "dip_in_reflectance": {"wavelength_nm": 560, "reflectance_percent": 68}, "interband_ε2": {"0.5 eV": 115, "0.75 eV": 53, "1 eV": 30, "1.25 eV": 29, "1.5 eV": 25, "2 eV": 19, "3 eV": 8.8, "5 eV": 2.2}, "plasmonic_quality_−ε1/ε2_at_633_nm": 0.68, "colour_CIELAB": {"L*": 86, "a*": 1, "b*": -1, "C*": 2}, "sunlight_absorbed_by_an_opaque_piece_percent": 27, "daylight_through_a_10_nm_film_percent": 21, "width_of_hyperbolic_range_eV": 0.0, "absorption_of_a_small_sphere_in_water_um2_per_um3": {"400 to 700 nm": 13, "700 to 1350 nm": 3.9}, "mean_interband_ε2_from_800_to_2500_nm": 43}, "ground_state": {"method": "r²SCAN", "program": "dft", "energy_above_hull_meV_per_atom": 23, "magnetic_order": "none"}, "notes_on_the_results": {"notes": ["The free electrons' plasma energy is 4.61 eV (4.2 along a, 5.1 along b and 4.5 along c). The plasmon is given for light polarised along b, where the crystal conducts best. With the transitions between bands, the lowest plasmon lies at 11.09 eV, where that polarisation's ε₁ rises through zero and ε₂, with the free electrons' part, is 0.73.", "For light polarised along b, the ε₂ of the transitions between bands is already over 1 at 0.3 eV, the lowest energy that is looked at, so no onset is given. A clear window, in which it stays under 1 just above the plasmon, is looked for only where the plasmon lies under 5 eV.", "At 633 nm, depending on the polarisation, it reflects 67% along a, 69% along b and 73% along c, a contrast of 6 points.", "The absorption of a small sphere of it in water has no strong, clear peak between 0.5 and 5 eV, but rises to 236 μm² per μm³ by 5 eV. The sphere's plasmon needs ε₁ near −3.5 and a small ε₂."]}, "run_times": {"this_property": ["r²SCAN single point with independent-particle optics (18 atoms, 192 k-points, 48-point k-mesh for the optics, 232 bands, k·p interpolation between the k-points): 44 s on 16 vCPUs (AMD EPYC)."]}}